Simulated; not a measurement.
{"formula": "Bi2O3", "space_group": "P2_1/c", "property": "point defect", "of": {"defect": "interstitial O"}, "method": {"name": "HSE06 supercell at one k-point, with the atoms held where r²SCAN left them after a search in PBEsol, and corrected for its size", "program": "VASP 6.6.1, with our DFT code for the band gap and the permittivities, and pydefect 0.10.1 for the correction", "known_error": "This sort of defect wasn't checked systematically, but donors' levels deeper than 0.1 eV were 0.3 eV from measured ones on average, and anion vacancies' 0.5 eV."}, "notes": ["Charges from +2 to −2 were calculated, in a supercell of 60 atoms whose images lie 10.1 Å apart. There, at one mean-value k-point, away from Γ, VASP relaxed 19 defect structures with PBEsol, and then, with r²SCAN, the best at each charge that the defect held. A relaxation stops, often at its first step in the second functional, once it is predicted to gain under 4 meV more in the first or 8 meV in the second, and that gain is counted. One that runs out of steps may have up to 50 meV left. The size correction (after Kumagai and Oba) uses a static permittivity of 22 to 42 by axis.", "Only its likeliest places were calculated, so a lower one may have been missed. Only the nearest neighbours are listed, so longer bonds may be left out.", "In such a compound of Bi, HSE06's gap may be too wide as well as too narrow, and the levels' depths err with it.", "The remaining notes are on the crystal's structure and ground state.", "With spin–orbit coupling a gap in r²SCAN is usually too narrow, so it needn't be nearer the real one than the gap without."], "caution": "Some of these results are doubtful; see the notes after them.", "values": {"host_band_gap_eV": 3.37, "stable_charges": [2, 0, -2], "transition_levels": [{"charges": "+2/0", "above_valence_band_eV": 0.76, "below_conduction_band_eV": 2.61}, {"charges": "0/-2", "above_valence_band_eV": 1.28, "below_conduction_band_eV": 2.09}]}, "structure": {"cell": {"a": 5.869, "b": 8.224, "c": 7.514, "beta": 112.92}, "sites": [["Bi", "4e", 0.0239, 0.1822, 0.3624], ["Bi", "4e", 0.4588, 0.5418, 0.723], ["O", "4e", 0.2321, 0.5287, 0.991], ["O", "4e", 0.265, 0.5478, 0.373], ["O", "4e", 0.2771, 0.1964, 0.2086]], "relaxed_in": "r²SCAN", "starting_structure": "a measured one from the Crystallography Open Database"}, "ground_state": {"method": "r²SCAN", "program": "our DFT code", "energy_above_hull_meV_per_atom": 0, "magnetic_order": "none"}, "notes_on_the_results": {"notes": ["VASP then ran HSE06 on six of the defect's structures and on the perfect cell, with the atoms held. Those are the states that were stable in r²SCAN or might become so, and the hybrid hasn't tested any other charge. The valence-band top is the perfect cell's highest level, moved by r²SCAN's step from its k-point to the true top, and the gap of 3.4 eV is HSE06's by our DFT code. These values leave out spin–orbit coupling, which narrows the ground state's gap by 0.28 eV.", "As the Fermi level rises through the gap, the defect's charge goes from +2 to 0, then −2. (+2/0) lies 0.76 eV above the valence-band top and 2.61 eV below the conduction-band bottom. It takes more than one electron at once (negative U), and there the charge +1 lies 0.50 eV higher. (0/−2) lies 1.28 eV above the valence-band top and 2.09 eV below the conduction-band bottom. It takes more than one electron at once (negative U), and there the charge −1 lies 0.28 eV higher.", "Counting from the valence-band top, the study from r²SCAN's energies, in the same gap, has (+2/0) at 0.91 eV; (0/−2) at 1.13 eV.", "At a charge of −2, it has 2 Bi at 2.11 to 2.44 Å, and one O atom has moved 1.2 Å away from it. At a charge of 0, it has 1 O at 1.46 Å. At a charge of +2, it has 2 Bi at 2.05 to 2.09 Å.", "At a charge of 0, HSE06 leaves a force of 1.0 eV/Å, net of any in the perfect cell, on an atom, so that state might gain up to some tenths of an eV by relaxing.", "The remaining notes are on the crystal's structure and ground state.", "Without spin–orbit coupling, a wide gap in r²SCAN of an oxide of Bi is typically within about 10% of the measured edge of absorption."]}, "run_times": {"this_property": ["Our DFT code, r²SCAN single point (20 atoms, 36 k-points): 8 s on 4 vCPUs (Intel Xeon).", "Our DFT code, HSE06 single point with band energies (20 atoms, 36 k-points, bands at 4 k-points): 87 s on 16 vCPUs (AMD EPYC).", "Our DFT code, r²SCAN single point with band energies (20 atoms, 60 k-points, bands at 4 k-points): 14 s on 4 vCPUs (Intel Xeon).", "Our DFT code, r²SCAN DFPT Γ-point phonons, permittivity and Born charges with their ground state (20 atoms, 48 k-points, 48-point k-mesh for the density and further k-points of its own for the field's response): 55 s on 16 vCPUs (AMD EPYC).", "pydefect, finite-size charge corrections, 30 runs: 2 to 5 s each on 4 vCPUs (AMD EPYC), summing to 82 s.", "Its runs, timed or not, include those on the perfect crystal, and the semilocal search for the defect's structures."]}}